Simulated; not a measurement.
{"formula": "KNa2IrBr6", "space_group": "R3", "property": "effective masses", "method": {"name": "r²SCAN+rVV10 without spin–orbit coupling or phonons, as the bare bands' conductivity masses, averaged over each edge's carriers at 300 K", "program": "The DFT code and BoltzTraP2 26.3.1"}, "notes": ["A carrier's mass is the harmonic mean over directions.", "The distance to the next band is the least at one k-point, among the states within 0.1 eV of the edge.", "Spin–orbit coupling on its heavy atoms can change the masses markedly.", "Coordinates of k are in the reciprocal axes of the conventional cell.", "The remaining notes are on the crystal's structure and ground state.", "In our tests on compounds of Rh, Ir, Pd, Pt or Au with oxygen or a halogen, the gap in r²SCAN+rVV10 was typically 30 to 50% narrower than HSE06's, which may itself be too wide.", "With spin–orbit coupling a gap in r²SCAN+rVV10 is usually too narrow, so it needn't be nearer the real one than the gap without."], "caution": "Some of these results are doubtful; see the notes after them.", "structure": {"cell": {"a": 7.203, "c": 19.477}, "sites": [["K", "3a", 0, 0, 0], ["Na", "3a", 0, 0, 0.1879], ["Na", "3a", 0, 0, 0.7055], ["Ir", "3a", 0, 0, 0.513], ["Br", "9b", 0.0478, 0.3763, 0.1063], ["Br", "9b", 0.0659, 0.6858, 0.2562]], "relaxed_in": "r²SCAN+rVV10", "starting_structure": "a calculated one from the Alexandria database"}, "values": {"electron_mass_mₑ": 5.4, "electron_masses_by_direction_mₑ": {"in the ab plane": 5.7, "along c": 4.9}, "electron_density_of_states_mass_mₑ": 12, "effective_density_of_conduction_states_at_300_K_per_cm3": 1e+21, "conduction_bottom_at": "zone-boundary point k = (0, 0.5, 1)", "distance_to_the_next_conduction_band_eV": 0.01, "hole_mass_mₑ": 3.2, "hole_masses_by_direction_mₑ": {"in the ab plane": 3.4, "along c": 2.9}, "hole_density_of_states_mass_mₑ": 11, "effective_density_of_valence_states_at_300_K_per_cm3": 8.6e+20, "valence_top_at": "zone-boundary point k = (0, 0.5, 1)", "distance_to_the_next_valence_band_eV": 0.0}, "ground_state": {"method": "r²SCAN+rVV10", "program": "dft", "energy_above_hull_meV_per_atom": 75, "magnetic_order": "none"}, "notes_on_the_results": {"on_the_method": {"known_error": "We have no test on bands as narrow as its electrons' and holes', whose masses depend strongly on the functional, and whose real carriers often hop as small polarons."}}, "run_times": {"this_property": ["r²SCAN+rVV10 single point with band energies, 5 runs (10 atoms, 50 k-points): from 10 s (bands at 40 k-points) to 35 s (bands at 320 k-points) on 16 vCPUs (Intel Xeon), summing to 1.7 min.", "r²SCAN+rVV10 single point with band energies, 2 runs (10 atoms, 50 k-points): 8 s (bands at 1 k-point) and 17 s (bands at 28 k-points) on 4 vCPUs (Intel Xeon).", "BoltzTraP2, band interpolation and Boltzmann transport (10 atoms, 5 bands, 583 irreducible k-points): 42 s on 4 vCPUs (Intel Xeon).", "Together these used 32 vCPU-minutes."]}}